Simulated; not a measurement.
{"formula": "La2FeNiGe4", "space_group": "Amm2", "property": "relaxed structure and formation energy", "method": {"name": "r²SCAN", "program": "dft", "known_error": "On magnetic metals in our tests, it missed measured formation enthalpies by 0.08 eV per atom and volumes by 2% on average. Its competing phases and elements may have used any of our builds. Put on one zero, their energies agreed within 0.13 meV per atom in nine of ten, but about one magnetic run in fifty ended in another state."}, "notes": ["A learned potential took the relaxation's first steps, and DFT finished it. No distortion of lower symmetry was looked for, except any that an order of spins or orbitals brings, so the crystal may be unstable against one.", "The hull is built from a list of measured and predicted phases of these elements, in the same method. Most of those were relaxed by a learned potential and then loosely by DFT, which in a few left the potential's cell as it was.", "In our tests the cohesive energies of 22 transition metals missed by 0.4 eV per atom on average, and a compound carries its elements' errors in proportion.", "The states at the Fermi level are averaged over about 0.1 eV.", "A label such as La1 counts that element's sites, in the structure's order.", "Our list of phases has no other structure of this formula, so none was compared.", "r²SCAN puts the magnetic metals Cr, Fe and Co too low in energy beside many of their compounds, so one that has been made can seem unstable, most of all where that element is among its competing phases. In our tests, the formation energies of CoSb, Co₂P, Zr₂Co, HfCo₂, FeGe, FeSi and Cr₃Si lay about 0.1 to 0.2 eV per atom above measured ones, but those of Pt's alloys with Cr or Fe (CrPt₃, FePt, FePt₃ and Fe₃Pt) lay about as far below.", "r²SCAN can give a metal moments that are too large, or that the real one lacks, and can choose the wrong order."], "structure": {"cell": {"a": 4.264, "b": 4.407, "c": 16.881}, "sites": [["La", "2a", 0, 0, 0], ["La", "2b", 0.5, 0, 0.2143], ["Fe", "2a", 0, 0, 0.7911], ["Ni", "2b", 0.5, 0, 0.4234], ["Ge", "2a", 0, 0, 0.3585], ["Ge", "2a", 0, 0, 0.6498], ["Ge", "2b", 0.5, 0, 0.5622], ["Ge", "2b", 0.5, 0, 0.8597]], "relaxed_in": "r²SCAN", "before_relaxation": {"source": "a calculated one from the Open Quantum Materials Database", "space_group": "Amm2", "cell": {"a": 4.295, "b": 4.355, "c": 16.919}, "sites": [["La", "2a", 0, 0, 0], ["La", "2b", 0.5, 0, 0.2175], ["Fe", "2a", 0, 0, 0.7925], ["Ni", "2b", 0.5, 0, 0.4265], ["Ge", "2a", 0, 0, 0.3582], ["Ge", "2a", 0, 0, 0.6547], ["Ge", "2b", 0.5, 0, 0.5653], ["Ge", "2b", 0.5, 0, 0.8579]]}}, "values": {"formation_energy_eV_per_atom": -0.669, "energy_above_hull_meV_per_atom": 34, "cohesive_energy_eV_per_atom": 4.76, "band_gap_eV": 0.0, "states_at_fermi_level_per_eV_per_atom": 0.39, "unenhanced_sommerfeld_coefficient_mJ_per_K2_per_mol_of_atoms": 0.91, "density_g_per_cm3": 7.15, "volume_Å3_per_atom": 19.83, "magnetic_order": "antiferromagnetic", "kind_of_order_is_decided_in_this_method": true, "net_moment_μB_per_formula_unit": 0.0, "dimensions_of_bonding": 3, "is_polar": true, "nearest_neighbours_Å": {"Ni–Ge": 2.34, "Fe–Ge": 2.39, "La–Ge": 3.19}, "neighbours": {"La1": "10 Ge at 3.19 to 3.35 Å and 4 Ni at 3.33 Å", "La2": "10 Ge at 3.24 to 3.38 Å and 4 Fe at 3.33 Å", "Fe": "5 Ge (1 at 2.39, 2 at 2.43 and 2 at 2.48 Å) and 4 La at 3.33 Å", "Ni": "5 Ge (1 at 2.34, 2 at 2.40 and 2 at 2.45 Å) and 4 La at 3.33 Å", "Ge1 and Ge4": "2 Ni at 2.40 to 2.45 Å, 2 Fe at 2.43 to 2.48 Å, 4 Ge at 3.07 Å and 4 La at 3.19 to 3.30 Å", "Ge2": "1 Fe at 2.39 Å, 2 Ge at 2.59 Å and 6 La (4 at 3.25 and 2 at 3.35 Å)", "Ge3": "1 Ni at 2.34 Å, 2 Ge at 2.59 Å and 6 La (4 at 3.24 and 2 at 3.38 Å)"}, "shortest_distances_of_other_pairs_Å": {"Fe–Ni": 3.79}, "lowest_mixture_of_other_formulas": [{"formula": "LaNiGe2", "space_group": "Cmcm", "share_of_atoms": 0.5, "formation_energy_eV_per_atom": -0.809, "structure_is_from": "the Materials Project"}, {"formula": "La3Ge5", "space_group": "Fdd2", "share_of_atoms": 0.333, "formation_energy_eV_per_atom": -0.855, "structure_is_from": "the Materials Project"}, {"formula": "Fe3Ge", "space_group": "Pm-3m", "share_of_atoms": 0.167, "formation_energy_eV_per_atom": -0.075, "structure_is_from": "the Materials Project"}], "energy_above_that_mixture_meV_per_atom": 34}, "notes_on_the_results": {"notes": ["The formation energy is relative to double hcp La, ferromagnetic bcc Fe, ferromagnetic fcc Ni and diamond Ge."]}, "run_times": {"relaxation_and_ground_state": ["The learned potential PET-OMat, first guess at the structure, which DFT may not use (8 atoms): 11 s on 4 vCPUs (AMD EPYC).", "r²SCAN single point, 6 runs (8 atoms): from 15 s (270 k-points, light settings) to 39 s (336 k-points, spin-polarised, light settings) on 4 vCPUs (AMD EPYC), summing to 2.8 min.", "r²SCAN single point, 8 runs (spin-polarised): from 19 s (8 atoms, 512 k-points) to 66 s (16 atoms, 192 k-points, light settings) on 16 vCPUs (AMD EPYC), summing to 4.7 min.", "r²SCAN relaxation, 2 runs (spin-polarised): 30 s (8 atoms, 280 k-points, 6 steps) and 45 s (16 atoms, 144 k-points, 5 steps) on 16 vCPUs (AMD EPYC).", "r²SCAN single point with band energies (16 atoms, 270 k-points, bands at 134 k-points, spin-polarised): 89 s on 16 vCPUs (AMD EPYC).", "Together these used 2.2 vCPU-hours."]}}